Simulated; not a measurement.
{"formula": "NbZn3Al3", "space_group": "R-3m", "property": "orbital make-up of the electronic states", "method": {"name": "r²SCAN, with Löwdin's projections of the states", "program": "our DFT code", "known_error": "In our tests on 61 crystals, our DFT code and VASP agreed within 0.05 eV on a centre and 1 point on a share nine times in ten, but another choice of orbitals often changes a share by 10 to 60% of itself, and typically moves a centre by 0.1 eV, or by 0.3 for an early metal's d and 0.7 for a metal's p."}, "notes": ["Our DFT code projects the states on free atoms' orbitals, made orthogonal by Löwdin's method, and our own script averages over energy, so counts and shares are approximate.", "A shell's centre is the mean energy of the middle 80% of its filled states, over all its element's atoms, and its marks are the means around their 10% and 90% points. Its count includes its share of the bonds, so a formally empty shell has one too.", "In our tests against measurement (in arXiv:1505.05245 and arXiv:2007.11150), r²SCAN put the d states of Zn and Cd 1.6 to 3.2 eV too high.", "Energies are from the Fermi level, and states are counted down to −17 eV. A shell may have gaps between its marks, so its centre is a mean and needn't be a level. Weight in a distant band can pull a mark far out, and the centre too.", "Densities of states are of both spins, and are converged to about 5%, except beside narrow peaks and in dips. Those at the Fermi level are averaged over about 0.1 eV, so beside a steep edge they take in its tail.", "The rest of the states lies in shells that aren't named, such as most elements' outer s, or in no orbital, as between the atoms. Most metals' empty p shells aren't projected on, so their neighbours' counts and shares take in part of that weight."], "values": {"filled_shells": {"Nb 4d": {"electrons_per_atom": 5.1, "centre_eV": -2.32, "lower_mark_eV": -5.5, "upper_mark_eV": -1.1}, "Zn 3d": {"electrons_per_atom": 10.0, "centre_eV": -7.66, "lower_mark_eV": -8.1, "upper_mark_eV": -7.3}, "Al 3p": {"electrons_per_atom": 2.4, "centre_eV": -3.89, "lower_mark_eV": -8.0, "upper_mark_eV": -1.2}}, "states_at_the_fermi_level_per_eV_per_atom": 0.22, "mean_states_per_eV_per_atom_in_ranges_from_the_fermi_level": {"−1.5 to 0 eV": 0.28, "−0.3 to 0 eV": 0.21, "0 to 0.3 eV": 0.24, "0 to 1.5 eV": 0.36}, "shares_at_the_fermi_level_percent": {"Al 3p": 45, "Nb 4d": 27, "Zn 3d": 1, "the rest": 26}, "states_at_the_fermi_level_per_eV_per_atom_of_its_element": {"Nb 4d": 0.42, "Zn 3d": 0.006, "Al 3p": 0.23}}, "structure": {"cell": {"a": 5.465, "c": 13.712}, "sites": [["Nb", "3a", 0, 0, 0], ["Zn", "9d", 0.5, 0, 0.5], ["Al", "9e", 0.5, 0, 0]], "relaxed_in": "r²SCAN", "starting_structure": "a guess, made by putting other elements into another crystal's structure, and relaxing or resizing it with learned potentials"}, "ground_state": {"method": "r²SCAN", "program": "our DFT code", "energy_above_hull_meV_per_atom": 74, "magnetic_order": "none"}, "notes_on_the_results": {"notes": ["Within 1.5 eV of the Fermi level the density of states, per eV and atom and averaged over about 0.1 eV, is highest (0.74) at the lower end of that range. Within 1.5 eV of the Fermi level it is lowest (0.12) at −0.90 eV."]}, "run_times": {"this_property": ["Our DFT code, r²SCAN single point with density of states (7 atoms, 8×8×8 k-mesh, 15×15×15 k-mesh for the density of states): 11 s on 16 vCPUs (AMD EPYC)."]}}